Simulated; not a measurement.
{"formula": "MgNb2Rh3Bi3", "space_group": "Cc", "property": "relaxed structure and formation energy", "method": {"name": "r²SCAN", "program": "dft", "known_error": "On compounds other than oxides and halides in our tests, it missed measured formation enthalpies by 0.06 eV per atom and volumes by 1.6% on average. Its competing phases and elements may have used any of our builds. Put on one zero, their energies agreed within 0.13 meV per atom in nine of ten, but about one magnetic run in fifty ended in another state."}, "notes": ["A learned potential took the relaxation's first steps, and DFT finished it. No distortion of lower symmetry was looked for, except any that an order of spins or orbitals brings, so the crystal may be unstable against one.", "The values with spin–orbit coupling rest on a further run, with no atom moved. All the others leave it out. In our tests on four compounds of Pb, formation energies lay 0.12 eV per atom below measured enthalpies on average without the coupling, and 0.03 below with it.", "The hull is built from a list of measured and predicted phases of these elements, in the same method. Most of those were relaxed by a learned potential and then loosely by DFT, which in a few left the potential's cell as it was.", "In our tests the cohesive energies of 22 transition metals missed by 0.4 eV per atom on average, and a compound carries its elements' errors in proportion.", "Without spin–orbit coupling, which lowers free atoms of Tl, Pb, Bi and Po, the cohesive energy is too high.", "A label such as Nb1 counts that element's sites, in the structure's order.", "Our list of phases has no other structure of this formula, so none was compared."], "caution": "Some of these results are doubtful; see the notes after them.", "values": {"formation_energy_eV_per_atom": -0.4, "energy_above_hull_meV_per_atom": 0, "cohesive_energy_eV_per_atom": 4.59, "band_gap_eV": 0.85, "gap_is_direct": true, "least_direct_gap_eV": 0.85, "density_g_per_cm3": 10.12, "volume_Å3_per_atom": 20.9, "magnetic_order": "none", "formation_energy_with_spin_orbit_eV_per_atom": -0.349, "band_gap_with_spin_orbit_eV": 0.81, "least_direct_gap_with_spin_orbit_eV": 0.81, "dimensions_of_bonding": 3, "is_polar": true, "nearest_neighbours_Å": {"Nb–Rh": 2.6, "Rh–Bi": 2.68, "Mg–Rh": 2.8}, "neighbours": {"Mg": "4 Rh (1 at 2.80, 1 at 2.88 and 2 at 2.90 Å) and 6 Bi at 3.04 to 3.13 Å", "Nb1 and Nb2": "4 Rh at 2.60 to 2.70 Å and 6 Bi at 3.12 to 3.28 Å", "Rh1": "2 Nb at 2.60 and 2.61 Å, 4 Bi at 2.69 to 2.78 Å and 2 Mg at 2.80 and 2.90 Å", "Rh2 and Rh3": "3 Nb at 2.66 to 2.70 Å, 4 Bi at 2.68 to 2.78 Å and 1 Mg at 2.88 to 2.90 Å", "Bi1 and Bi2": "4 Rh at 2.68 to 2.78 Å, 2 Mg at 3.06 to 3.13 Å and 4 Nb at 3.12 to 3.26 Å", "Bi3": "4 Rh (1 at 2.68, 1 at 2.69 and 2 at 2.76 Å), 2 Mg at 3.04 and 3.11 Å and 4 Nb (1 at 3.13, 2 at 3.18 and 1 at 3.28 Å)"}, "lowest_mixture_of_other_formulas": [{"formula": "NbRh", "space_group": "P4/mmm", "share_of_atoms": 0.333, "formation_energy_eV_per_atom": -0.452, "structure_is_from": "the Materials Project"}, {"formula": "Mg2NbRh3", "space_group": "P-3m1", "share_of_atoms": 0.333, "formation_energy_eV_per_atom": -0.604, "structure_is_by_analogy": true}, {"formula": "Bi", "share_of_atoms": 0.333}], "energy_above_that_mixture_meV_per_atom": -48}, "structure": {"cell": {"a": 7.728, "b": 13.371, "c": 7.729, "beta": 109.62}, "sites": [["Mg", "4a", 0, 0.0861, 0], ["Nb", "4a", 0.002, 0.2513, 0.5087], ["Nb", "4a", 0.008, 0.4166, 0.0088], ["Rh", "4a", 0.3636, 0.405, 0.1158], ["Rh", "4a", 0.3729, 0.2395, 0.6406], ["Rh", "4a", 0.3988, 0.0838, 0.14], ["Bi", "4a", 0.2437, 0.0766, 0.7598], ["Bi", "4a", 0.2503, 0.2453, 0.2618], ["Bi", "4a", 0.2671, 0.4192, 0.7486]], "relaxed_in": "r²SCAN", "before_relaxation": {"source": "a calculated one from the Open Quantum Materials Database", "space_group": "Cc", "cell": {"a": 7.769, "b": 13.442, "c": 7.759, "beta": 109.6}, "sites": [["Mg", "4a", 0, 0.0858, 0], ["Nb", "4a", 0.0016, 0.2513, 0.5066], ["Nb", "4a", 0.0059, 0.4167, 0.0067], ["Rh", "4a", 0.3638, 0.4059, 0.1153], ["Rh", "4a", 0.3718, 0.24, 0.638], ["Rh", "4a", 0.3969, 0.0836, 0.1378], ["Bi", "4a", 0.2428, 0.0769, 0.7578], ["Bi", "4a", 0.2493, 0.2458, 0.259], ["Bi", "4a", 0.2654, 0.4192, 0.7473]]}}, "notes_on_the_results": {"notes": ["The formation energy is relative to hcp Mg, bcc Nb, fcc Rh and rhombohedral Bi.", "No moments survive from a start with parallel spins.", "The band gap is direct, at the zone-boundary point k = (0, 1, 0). Here k is in the reciprocal axes of the conventional cell.", "Spin–orbit coupling changes the gap by at most a third, and on average narrows the direct gaps by under a third of the least one, so the bands are taken not to be inverted by it. Its band edges weren't searched for again with spin–orbit coupling, so its gap with that may be too wide.", "Spin–orbit coupling narrows the gap in r²SCAN little, if at all. In our tests on such compounds of Pb, Bi or Po, that gap was typically 20 to 30% narrower than HSE06's, which may itself be too wide."]}, "run_times": {"relaxation_and_ground_state": ["The learned potential PET-MAD, first guess at the structure, which DFT may not use (18 atoms): 16 s on 4 vCPUs (AMD EPYC).", "r²SCAN single point, 2 runs (18 atoms): 21 s (32 k-points) and 37 s (3×3×3 k-mesh, spin-polarised) on 4 vCPUs (AMD EPYC).", "r²SCAN single point (18 atoms, 96 k-points): 16 s on 16 vCPUs (AMD EPYC).", "r²SCAN relaxation (18 atoms, 3×3×3 k-mesh, 6 steps): 16 s on 16 vCPUs (AMD EPYC).", "r²SCAN single point with band energies, 3 runs (18 atoms, 4×4×4 k-mesh): from 18 s (bands at 15 k-points) to 41 s (bands at 114 k-points) on 16 vCPUs (AMD EPYC), summing to 80 s.", "r²SCAN+SOC single point with band energies (18 atoms, 32 k-points, bands at 10 k-points): 36 s on 16 vCPUs (AMD EPYC).", "Together these used 44 vCPU-minutes."]}}